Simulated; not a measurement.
{"formula": "Zr11VO24", "space_group": "P1", "property": "dielectric response", "method": {"name": "r²SCAN+U (U = 1 eV on V) finite displacements for the vibrations and the Born charges, by forces and Berry phases, and HSE06 perturbation theory for the electronic permittivity, at 0 K, in its magnetic order", "program": "dft", "known_error": "In our tests of this method on magnetic insulators in which HSE06 gave a value, most of them with a U, the electronic permittivity was typically 5% from the measured one (12 crystals, whose mean errors reached 10%), and the static one typically 7% (15, many measured at room temperature, whose mean errors reached 21%)."}, "notes": ["Perturbation theory here doesn't take r²SCAN with spin, so the electronic permittivity is HSE06's, on the same structure.", "But for a few atoms, the crystal's cell is nearly 3 copies of a smaller one. The smaller cell's bands and phonon branches are folded into this one's zone, so a gap may be direct, or a state or mode lie at Γ, only by that folding.", "The indices and the reflectance, at normal incidence, hold well below the gap and above the vibrations, and the polarisability is by Clausius and Mossotti's relation. A single permittivity is a mean over directions, and the single index and the reflectance follow from the mean electronic permittivity. The principal indices are listed lowest first, and the birefringence is their spread.", "Tensors have x along a and y in the plane of a and b, and a Born tensor is that of the atom at its site's listed position, with a row for each direction of the field. An element's sites are numbered in the structure's order.", "The listed frequencies are harmonic, at Γ and transverse, with each degenerate set given once. Stability away from Γ wasn't calculated.", "The static permittivity is for a cell that keeps its shape, so it leaves out any part from a piezoelectric strain.", "The remaining notes are on the crystal's structure and ground state.", "r²SCAN+U can choose the wrong magnetic order, or give one to a crystal that really has none.", "A U can give moments to a compound with one d electron that really has none, as it does the metal SrVO₃, and VO₂, whose ions really pair."], "caution": "The crystal's structure or ground state is in some doubt; see the notes after the results.", "structure": {"cell": {"a": 6.835, "b": 7.241, "c": 9.508, "alpha": 93.46, "beta": 91.55, "gamma": 115.98}, "sites": [["Zr", "1a", 0, 0, 0], ["Zr", "1a", 0.018, 0.5414, 0.9569], ["Zr", "1a", 0.1313, 0.7771, 0.6467], ["Zr", "1a", 0.1634, 0.3158, 0.598], ["Zr", "1a", 0.3201, 0.6625, 0.3342], ["Zr", "1a", 0.3582, 0.2035, 0.291], ["Zr", "1a", 0.4669, 0.429, 0.975], ["Zr", "1a", 0.6535, 0.3269, 0.6701], ["Zr", "1a", 0.6869, 0.8703, 0.6254], ["Zr", "1a", 0.7953, 0.1084, 0.3061], ["Zr", "1a", 0.8327, 0.6515, 0.2664], ["V", "1a", 0.5311, 0.975, 0.9338], ["O", "1a", 0.0234, 0.4744, 0.7224], ["O", "1a", 0.0295, 0.9896, 0.2237], ["O", "1a", 0.0412, 0.0131, 0.6278], ["O", "1a", 0.065, 0.7137, 0.429], ["O", "1a", 0.0928, 0.6071, 0.1691], ["O", "1a", 0.1229, 0.3113, 0.9755], ["O", "1a", 0.1239, 0.3274, 0.3747], ["O", "1a", 0.0898, 0.8176, 0.8684], ["O", "1a", 0.3631, 0.1315, 0.0457], ["O", "1a", 0.3614, 0.6555, 0.5593], ["O", "1a", 0.3997, 0.3849, 0.7626], ["O", "1a", 0.3912, 0.7131, 0.9545], ["O", "1a", 0.4203, 0.2634, 0.5043], ["O", "1a", 0.445, 0.9673, 0.3042], ["O", "1a", 0.4578, 0.9927, 0.7202], ["O", "1a", 0.4576, 0.4971, 0.2078], ["O", "1a", 0.6901, 0.8108, 0.3881], ["O", "1a", 0.6991, 0.3216, 0.8944], ["O", "1a", 0.7341, 0.0522, 0.09], ["O", "1a", 0.7111, 0.3469, 0.2924], ["O", "1a", 0.7621, 0.9533, 0.84], ["O", "1a", 0.7719, 0.632, 0.6382], ["O", "1a", 0.7868, 0.6613, 0.0436], ["O", "1a", 0.7894, 0.1651, 0.5418]], "relaxed_in": "r²SCAN+U (U = 1 eV on V)", "starting_structure": "a calculated one from the Materials Project"}, "values": {"static_permittivity": 19.7, "electronic_permittivity": 4.6, "ionic_permittivity": 15.1, "refractive_index": 2.14, "principal_refractive_indices": [2.105, 2.158, 2.168], "birefringence": 0.063, "reflectance_below_the_gap": 0.132, "electronic_polarisability_Å3_per_formula_unit": 54.9, "static_permittivity_tensor": [[19.9, -0.6, 2.2], [-0.6, 19.1, 1.2], [2.2, 1.2, 20.1]], "electronic_permittivity_tensor": [[4.59, -0.05, 0.09], [-0.05, 4.62, 0.09], [0.09, 0.09, 4.57]], "born_charges_e": [{"site": "Zr1", "mean": 5.16, "tensor": [[5.43, -0.13, 0.32], [-0.03, 5.65, 0.4], [0.1, 0.08, 4.4]]}, {"site": "Zr2", "mean": 5.4, "tensor": [[5.27, -0.36, 0.4], [0.2, 5.42, 0.13], [0.33, 0.32, 5.52]]}, {"site": "Zr3", "mean": 5.41, "tensor": [[5.45, -0.16, 0.08], [-0.18, 4.89, 0.21], [0.11, 0.39, 5.87]]}, {"site": "Zr4", "mean": 5.37, "tensor": [[5.38, -0.1, 0.24], [-0.21, 5.75, 0.21], [0.14, 0, 4.98]]}, {"site": "Zr5", "mean": 5.36, "tensor": [[5.4, -0.16, 0.24], [-0.19, 5.72, 0.07], [0.25, -0.05, 4.97]]}, {"site": "Zr6", "mean": 5.29, "tensor": [[5.31, -0.25, 0.14], [-0.24, 4.97, 0.12], [0.27, 0.32, 5.58]]}, {"site": "Zr7", "mean": 5.19, "tensor": [[5.03, 0.44, 0.06], [0.07, 4.94, -0.08], [0.15, 0.18, 5.6]]}, {"site": "Zr8", "mean": 5.31, "tensor": [[5.18, -0.32, 0.28], [-0.2, 5.79, 0.19], [0.19, -0.02, 4.97]]}, {"site": "Zr9", "mean": 5.3, "tensor": [[5.24, -0.27, -0.04], [-0.22, 5.1, 0.15], [0.24, 0.42, 5.57]]}, {"site": "Zr10", "mean": 5.45, "tensor": [[5.42, -0.2, 0.32], [-0.24, 5.01, 0.29], [0.18, 0.33, 5.94]]}, {"site": "Zr11", "mean": 5.29, "tensor": [[5.27, -0.15, 0.23], [-0.11, 5.63, 0.23], [0.26, 0.04, 4.98]]}, {"site": "V", "mean": 4.58, "tensor": [[4.43, 0.41, 0.12], [0.09, 4.99, 0.17], [0.16, 0.07, 4.31]]}, {"site": "O1", "mean": -2.63, "tensor": [[-2.6, 0.38, 0.44], [0.34, -2.67, -0.24], [0.44, -0.25, -2.62]]}, {"site": "O2", "mean": -2.63, "tensor": [[-2.64, -0.41, -0.15], [-0.5, -2.61, -0.15], [-0.29, -0.09, -2.62]]}, {"site": "O3", "mean": -2.73, "tensor": [[-2.81, 0.28, -0.15], [0.43, -4.1, 0.41], [-0.11, 0.34, -1.29]]}, {"site": "O4", "mean": -2.7, "tensor": [[-2.84, 0.08, -0.37], [-0.06, -1.28, -0.48], [-0.53, -0.36, -3.99]]}, {"site": "O5", "mean": -2.7, "tensor": [[-2.78, 0.06, -0.51], [-0.12, -1.29, -0.36], [-0.59, -0.36, -4.02]]}, {"site": "O6", "mean": -2.76, "tensor": [[-3.16, 0.3, -0.22], [0.49, -3.93, 0.37], [-0.11, 0.22, -1.19]]}, {"site": "O7", "mean": -2.65, "tensor": [[-2.57, -0.4, -0.26], [-0.43, -2.72, -0.09], [-0.26, -0.07, -2.65]]}, {"site": "O8", "mean": -2.66, "tensor": [[-2.13, 0.74, 0.55], [0.58, -2.75, -0.16], [0.68, -0.1, -3.1]]}, {"site": "O9", "mean": -2.5, "tensor": [[-2.59, 0.09, 0.32], [0.17, -2.65, 0.07], [0.31, 0.02, -2.26]]}, {"site": "O10", "mean": -2.63, "tensor": [[-2.59, -0.44, -0.28], [-0.43, -2.67, -0.16], [-0.21, -0.13, -2.65]]}, {"site": "O11", "mean": -2.66, "tensor": [[-2.73, 0.02, -0.55], [-0.02, -1.29, -0.38], [-0.53, -0.32, -3.96]]}, {"site": "O12", "mean": -2.42, "tensor": [[-1.94, -0.59, -0.06], [-0.19, -4.28, 0.32], [-0.05, 0.27, -1.05]]}, {"site": "O13", "mean": -2.71, "tensor": [[-2.75, 0.1, -0.35], [-0.03, -1.28, -0.47], [-0.48, -0.36, -4.09]]}, {"site": "O14", "mean": -2.7, "tensor": [[-2.8, 0.31, -0.17], [0.51, -4.06, 0.38], [-0.05, 0.25, -1.22]]}, {"site": "O15", "mean": -2.58, "tensor": [[-2.55, -0.43, -0.42], [-0.38, -2.66, -0.05], [-0.41, -0.09, -2.53]]}, {"site": "O16", "mean": -2.64, "tensor": [[-2.48, 0.38, 0.45], [0.4, -2.69, -0.1], [0.4, -0.14, -2.74]]}, {"site": "O17", "mean": -2.64, "tensor": [[-2.6, 0.4, 0.41], [0.38, -2.62, -0.12], [0.4, -0.12, -2.72]]}, {"site": "O18", "mean": -2.55, "tensor": [[-2.61, -0.4, -0.2], [-0.53, -2.56, -0.2], [-0.18, -0.18, -2.49]]}, {"site": "O19", "mean": -2.56, "tensor": [[-2.46, -0.01, -0.54], [-0.19, -1.13, -0.7], [-0.73, -0.41, -4.1]]}, {"site": "O20", "mean": -2.7, "tensor": [[-2.73, 0.31, -0.18], [0.51, -4.14, 0.34], [-0.06, 0.2, -1.25]]}, {"site": "O21", "mean": -2.45, "tensor": [[-2.86, 0.05, -0.1], [-0.11, -1.03, -0.36], [-0.02, -0.4, -3.45]]}, {"site": "O22", "mean": -2.72, "tensor": [[-2.76, 0.52, -0.17], [0.57, -4.12, 0.36], [-0.18, 0.24, -1.28]]}, {"site": "O23", "mean": -2.53, "tensor": [[-2.39, -0.43, -0.24], [-0.49, -2.63, -0.17], [-0.2, -0.12, -2.57]]}, {"site": "O24", "mean": -2.66, "tensor": [[-2.46, 0.35, 0.36], [0.36, -2.68, -0.12], [0.41, -0.13, -2.84]]}], "infrared_active_frequencies_cm-1": [94, 104, 106, 125, 127, 132, 139, 142, 145, 160, 161, 167, 168, 170, 173, 177, 183, 186, 192, 194, 196, 201, 214, 220, 221, 234, 237, 240, 244, 251, 254, 261, 265, 273, 281, 284, 292, 299, 301, 305, 309, 312, 318, 321, 323, 325, 328, 333, 336, 339, 347, 349, 357, 370, 372, 373, 379, 382, 389, 393, 402, 406, 410, 420, 424, 437, 447, 455, 464, 464, 473, 479, 482, 485, 488, 494, 496, 501, 504, 509, 513, 517, 524, 530, 538, 544, 548, 553, 564, 567, 581, 586, 610, 635, 649, 667, 680, 693, 698, 712, 743, 747, 751, 758, 772], "permittivity_that_each_adds": [0.03, 0.02, 0.05, 0.01, 0.02, 0.08, 0.0, 0.03, 0.0, 0.47, 0.01, 0.01, 0.02, 0.07, 0.09, 0.03, 0.04, 0.01, 0.07, 0.26, 0.11, 0.04, 0.16, 0.37, 0.0, 0.13, 0.14, 0.22, 0.2, 0.62, 0.14, 0.16, 0.09, 0.01, 0.24, 0.14, 0.12, 0.12, 0.08, 0.42, 0.05, 0.24, 0.27, 0.73, 1.07, 0.03, 1.45, 0.6, 0.07, 0.57, 0.03, 0.45, 0.08, 0.14, 0.18, 0.01, 0.14, 0.01, 0.42, 0.1, 0.07, 0.83, 0.14, 0.52, 0.24, 0.06, 0.04, 0.03, 0.05, 0.09, 0.4, 0.01, 0.05, 0.16, 0.17, 0.08, 0.03, 0.05, 0.01, 0.02, 0.01, 0.02, 0.03, 0.01, 0.05, 0.0, 0.0, 0.0, 0.1, 0.04, 0.09, 0.01, 0.0, 0.01, 0.0, 0.0, 0.0, 0.0, 0.0, 0.12, 0.0, 0.01, 0.0, 0.0, 0.02], "other_optical_frequencies_cm-1": [], "highest_polar_longitudinal_frequency_cm-1": 825}, "ground_state": {"method": "r²SCAN+U", "program": "dft", "energy_above_hull_meV_per_atom": 21, "magnetic_order": "ferromagnetic", "kind_of_order_is_decided_in_this_method": false}, "notes_on_the_results": {"notes": ["Of the 15.1 that the ions add to the mean permittivity, 1.45 comes from the vibration at 328 cm⁻¹ (kinetic energy 63% O and 35% Zr). The lowest vibration that adds 0.1 or more is at 160 cm⁻¹ (51% Zr, 33% O and 16% V), and adds 0.47. The polar vibrations' mean frequency, weighted by what each adds and taken over inverse squares, is 290 cm⁻¹. That leaves out those under 125 cm⁻¹, which together add only 0.09.", "The lowest optical vibration's kinetic energy is 88% O and 11% Zr, and the highest one's 92% O.", "For comparison, the crystal was relaxed again and calculated wholly in PBEsol, with a U of 2.4 eV on V. Its volume there is 1.6% smaller. Its gap on the k-mesh is then 1.67 eV. That gives a mean electronic permittivity of 5.46 and a static one of 21.2, with the lowest vibration at 92 cm⁻¹. That relaxation, and any run in PBEsol with phonons or Berry phases, count in this record's times, but not in its values.", "The remaining notes are on the crystal's structure and ground state.", "The magnetic order is undecided, since the lowest states are too close to rank with confidence."]}, "run_times": {"this_property": ["r²SCAN+U finite-difference Γ-point phonons with their ground state (36 atoms, 48 k-points, spin-polarised): 17 min on one H100 GPU.", "r²SCAN+U single point with Berry-phase polarisation, 145 runs (36 atoms, 60 k-points, spin-polarised): 2.2 to 9.9 min each on 16 vCPUs, summing to 11 h.", "r²SCAN+U single point with Berry-phase polarisation, 72 runs (36 atoms, 60 k-points, spin-polarised): 29 to 34 s each on one H100 GPU, summing to 37 min.", "HSE06 single point (36 atoms, 12 k-points, spin-polarised): 11 min on 16 vCPUs (AMD EPYC).", "HSE06 DFPT permittivity and Born charges with their ground state (36 atoms, 12 k-points, spin-polarised): 19 min on 32 vCPUs (AMD EPYC).", "PBEsol+U single point, 3 runs (36 atoms, spin-polarised): from 43 s (24 k-points) to 5.5 min (100 k-points) on 4 vCPUs, summing to 7.5 min.", "PBEsol+U search for the lowest filling of the orbitals (36 atoms, 8 k-points, spin-polarised, light settings): 37 s on 4 vCPUs (AMD EPYC 9R45).", "PBEsol+U relaxation (36 atoms, 24 k-points, spin-polarised, 7 steps): 2.1 min on 4 vCPUs (AMD EPYC 9R45).", "PBEsol+U single point with band energies (36 atoms, 100 k-points, bands at 106 k-points, spin-polarised): 7 s on one H100 GPU.", "PBEsol+U single point with band energies (36 atoms, 100 k-points, bands at 37 k-points, spin-polarised): 8.3 min on 4 vCPUs (Intel Xeon Platinum 8488C).", "PBEsol+U DFPT Γ-point phonons, permittivity and Born charges with their ground state (36 atoms, 48 k-points, spin-polarised): 4.8 h on 16 vCPUs (AMD EPYC).", "Together these used 262 vCPU-hours and 53 min of an H100."]}}